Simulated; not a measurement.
{"formula": "K2Sn2O3", "space_group": "R-3m", "property": "dielectric response", "method": {"name": "r²SCAN perturbation theory, at 0 K", "program": "dft", "known_error": "In our tests against measurements, in r²SCAN, electronic permittivities of main-group and closed-shell compounds were typically 4% too high (65 crystals)."}, "notes": ["In our tests on crystals that have gaps under 1.5 eV and no Pb or Bi, the electronic permittivity was up to 40% off.", "The indices and the reflectance, at normal incidence, hold well below the gap and above the vibrations, and the polarisability is by Clausius and Mossotti's relation. A single permittivity is a mean over directions, and the single index and the reflectance follow from the mean electronic permittivity. The principal indices are listed lowest first, and the birefringence is their spread.", "Tensors have x along a and y in the plane of a and b, and a Born tensor is that of the atom at its site's listed position, with a row for each direction of the field. An element's sites are numbered in the structure's order.", "The listed frequencies are harmonic, at Γ and transverse, with each degenerate set given once, and a negative one is imaginary. Stability away from Γ wasn't calculated.", "The values leave out spin–orbit coupling.", "The remaining notes are on the crystal's structure and ground state.", "The gap in r²SCAN is typically 20 to 30% too narrow, by our tests.", "With spin–orbit coupling a gap in r²SCAN is usually too narrow, so it needn't be nearer the real one than the gap without."], "caution": "Some of these results are doubtful; see the notes after them.", "structure": {"cell": {"a": 6.014, "c": 14.265}, "sites": [["K", "3a", 0, 0, 0], ["K", "3b", 0, 0, 0.5], ["Sn", "6c", 0, 0, 0.2416], ["O", "9d", 0.5, 0, 0.5]], "relaxed_in": "r²SCAN", "starting_structure": "a measured one from the Crystallography Open Database"}, "values": {"static_permittivity": null, "electronic_permittivity": 4.63, "ionic_permittivity": null, "refractive_index": 2.15, "principal_refractive_indices": [2.011, 2.218, 2.218], "birefringence": 0.208, "reflectance_below_the_gap": 0.133, "electronic_polarisability_Å3_per_formula_unit": 19.5, "static_permittivity_tensor": null, "electronic_permittivity_tensor": [[4.92, 0, 0], [0, 4.92, 0], [0, 0, 4.04]], "born_charges_e": [{"site": "K1", "mean": 1.23, "tensor": [[1.18, 0, 0], [0, 1.18, 0], [0, 0, 1.32]]}, {"site": "K2", "mean": 1.12, "tensor": [[1.25, 0, 0], [0, 1.25, 0], [0, 0, 0.88]]}, {"site": "Sn", "mean": 2.3, "tensor": [[2.55, 0, 0], [0, 2.55, 0], [0, 0, 1.79]]}, {"site": "O", "mean": -2.31, "tensor": [[-1.02, 0, 0], [0, -3.99, -2.23], [0, -0.94, -1.93]]}], "infrared_active_frequencies_cm-1": [-9, 109, 114, 127, 142, 246, 267, 570, 720], "permittivity_that_each_adds": null, "other_optical_frequencies_cm-1": [-47, 198, 221], "highest_polar_longitudinal_frequency_cm-1": 756}, "ground_state": {"method": "r²SCAN", "program": "dft", "energy_above_hull_meV_per_atom": 5, "magnetic_order": "none"}, "notes_on_the_results": {"notes": ["The least direct gap is only 1.36 eV in r²SCAN, whose gaps are usually too narrow, so the electronic permittivity and the figures that grow with it may be too large. In our tests r²SCAN's ε∞ was 7% above measurement in GaAs, but 29% in Cu₂O, whose band edge has d states.", "The static permittivity is too unsure to count as a result. A vibration at Γ is imaginary, at 47i cm⁻¹, so in r²SCAN the crystal would distort, unless zero-point motion or heat holds it. The ions' response holds only at a minimum. Moving the atoms along the vibration at 47i cm⁻¹ would lower the space group to R32. From the electrons and the real vibrations alone, the static permittivity would be 10.5 in the plane of a and b and 7.40 along c, with a mean of 9.47. That leaves out a polar vibration that came out imaginary or at zero, so a real crystal's value may be far higher for a field along that vibration's dipole.", "The lowest optical vibration's kinetic energy is 100% O, and the highest one's 96% O.", "The structure's symmetry forbids piezoelectricity.", "The remaining notes are on the crystal's structure and ground state.", "The crystal lies 5 meV per atom above another structure of this formula, one from the Materials Project in space group I2_13."]}, "run_times": {"this_property": ["r²SCAN DFPT Γ-point phonons, permittivity and Born charges with their ground state (7 atoms, 175 k-points, 7×7×7 k-mesh for the density and further k-points of its own for the field's response): 59 s on 4 vCPUs (Intel Xeon 6975P-C)."]}}